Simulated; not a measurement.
{"formula": "Sc5Mg2NiPd2", "space_group": "P4/mbm", "property": "Bader charges", "method": {"name": "r²SCAN, with Bader's analysis of the density", "program": "our DFT code", "known_error": "In our tests on over 100 crystals, our DFT code's and VASP's mean charges of an element differed by 0.01 e in the median, and by about 0.3 e at most, in perchlorates, where our DFT code's match a calculation with all the electrons."}, "notes": ["Sites are numbered by element in the order of the structure's list, and are given only where an element's atoms differ by 0.05 e or more.", "A Bader charge is not an oxidation state: in a salt it's usually smaller, and in an alloy it also counts how the atoms share the space.", "Our own script averages the atoms' charges, and gives any maximum of the density on a bond between two like atoms of a non-metal or metalloid to those atoms.", "Electrons between the atoms, as in an electride, count as an atom's unless the density has a maximum there."], "values": {"mean_charges_e": {"Sc": 1.33, "Mg": 0.63, "Ni": -2.59, "Pd": -2.65}, "charges_of_unlike_sites_e": {"Sc1": 1.4, "Sc2": 1.31}, "mean_basin_volumes_Å3": {"Sc": 13.8, "Mg": 16.3, "Ni": 31.3, "Pd": 35.3}}, "structure": {"cell": {"a": 11.14, "c": 3.282}, "sites": [["Sc", "2c", 0, 0.5, 0.5], ["Sc", "8j", 0.0606, 0.188, 0.5], ["Mg", "4g", 0.1773, 0.6773, 0], ["Ni", "2a", 0, 0, 0], ["Pd", "4g", 0.3657, 0.8657, 0]], "relaxed_in": "r²SCAN", "starting_structure": "a calculated one from the Alexandria database"}, "ground_state": {"method": "r²SCAN", "program": "our DFT code", "energy_above_hull_meV_per_atom": 37, "magnetic_order": "none"}, "run_times": {"this_property": ["Our DFT code, r²SCAN single point with Bader charges (20 atoms, 256 k-points): 39 s on 16 vCPUs (Intel Xeon)."]}}